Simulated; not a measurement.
{"material": "amorphous Ta₅₄Hf₄₆ oxide", "family": "amorphous high-κ oxides", "design": {"base": "Hf", "second": "Ta", "second_percent": 54, "third": null, "third_percent": 0, "fourth": null, "fourth_percent": 0, "nitrogen": 0}, "nominal_atomic_percent": {"Hf": 14.07, "O": 69.42, "Ta": 16.51}, "method": "One cell of this glass, which learned potentials quenched from the melt and DFT then relaxed. One cell's values scatter about the glass's. Springs kept the hot anions from pairing. So fast a quench leaves more disorder than a real glass has, and the composition may really crystallise or unmix. VASP then calculated the cells in r²SCAN+rVV10 at one k-point, without spin. A cell counts as relaxed if no force is over 0.15 eV/Å. A learned potential proposes how the ions follow a strain or a field, and directions in which it slides are pinned. That can leave one cell's modulus a fifth too high. The moduli are Voigt's averages, an upper bound. Neighbours are counted within 1.32 times the cation's usual distance to its three nearest anions, and their means are over the cations. The mean bond length averages each kind of bond's median. The formation energy is from the elements' crystals and molecules, whose runs had their own cutoff and k-meshes, with no correction. The electrons' responses are plain r²SCAN's. The spectrum is of independent electrons on a finer mesh, with the empty bands raised by HSE06's shift. Tauc's line is fitted where α is 30,000 to 200,000 per cm, and no gap is given where it ends well below the cells' lowest transitions. The index is at 633 nm, from ε∞ in a finite field, with that spectrum's dispersion.", "check_against_measurements": {"summary": "Against measurements on dense films and bulk glasses of oxides and oxynitrides, this method's mean error, and its root-mean-square error in a change, were: density 1% low and 5% (45 cases); Young's modulus 18% low and 21% (29 cases); index 1% high and 3% (34 cases); dielectric constant κ 3% low and 37% (76 cases); Tauc gap 13% low and 23% (31 cases, and 1 with no value). Over amorphous materials of all sorts, they were 1% high and 2% for 50 bond lengths, and 1% high and 13% for 53 coordination numbers. No formation energy or thermal conductivity was compared.", "properties": {"density": {"bar": "met", "least_change_taken_as_resolved": "12%"}, "Young's modulus": {"bar": "missed, with an error in a change of 21% (23% among films), against a bar of 11% and 64% for predicting no change", "least_change_taken_as_resolved": "26%"}, "refractive index": {"bar": "missed, with an error in a change of 4.1% among films, against a bar of 3.5% and 19% for predicting no change", "least_change_taken_as_resolved": "7%"}, "dielectric constant κ": {"bar": "missed, with an error in a change of 37% (45% among films), against a bar of 15% and 90% for predicting no change", "least_change_taken_as_resolved": "57%"}, "Tauc gap": {"bar": "missed, with an error in a change of 23%, against a bar of 9% and 39% for predicting no change", "least_change_taken_as_resolved": "26%"}, "mean bond length": {"bar": "missed, with an error in a change of 2.7% among films, against a bar of 2% and 22% for predicting no change", "least_change_taken_as_resolved": "4%"}, "mean coordination number": {"bar": "missed, with an error in a change of 13% (15% among films), against a bar of 10% and 69% for predicting no change", "least_change_taken_as_resolved": "17%"}}}, "atoms_in_the_cell": {"Hf": 14, "O": 68, "Ta": 16}, "density_g_per_cm3": 8.677, "youngs_modulus_gpa": 133.089, "mean_coordination": 6.233, "mean_bond_length_angstrom": 2.048, "formation_energy_ev_per_atom": -3.346, "static_dielectric_constant": 21.042, "refractive_index": 2.137, "tauc_gap_ev": 4.772, "bulk_modulus_gpa": 120.697, "shear_modulus_gpa": 50.557, "electronic_dielectric_constant": 4.401, "hse06_gap_between_levels_at_gamma_ev": 4.673, "failures": [], "structure_from_the_learned_potential": {"cubic_cell_side_angstrom": 10.753, "positions_angstrom": {"Hf": [[0.587, 0.725, 0.607], [6.997, 6.388, 5.289], [7.997, 2.105, 5.694], [2.522, 0.545, 4.991], [0.26, 5.912, 1.765], [1.063, 2.096, 8.295], [6.365, 3.661, 2.601], [9.132, 3.113, 0.554], [3.196, 2.645, 2.537], [3.709, 4.208, 9.871], [5.795, 9.337, 7.318], [3.734, 0.548, 9.649], [3.672, 5.903, 2.48], [4.993, 3.303, 5.733]], "O": [[0.591, 0.486, 3.912], [2.778, 6.516, 4.333], [6.687, 10.481, 2.474], [0.119, 7.457, 3.137], [0.405, 3.711, 7.578], [3.336, 0.508, 3.014], [0.189, 9.157, 5.749], [4.103, 1.555, 5.516], [7.421, 5.248, 3.642], [7.993, 2.914, 9.561], [4.043, 8.076, 2.126], [7.882, 5.519, 8.922], [1.837, 4.775, 2.934], [6.222, 4.98, 6.435], [1.695, 0.026, 8.994], [9.447, 0.848, 6.499], [0.318, 7.184, 10.557], [4.283, 4.073, 3.715], [1.356, 0.86, 6.689], [2.212, 5.341, 9.251], [5.107, 2.088, 2.101], [1.043, 9.685, 1.86], [10.182, 4.773, 10.63], [1.081, 5.953, 6.056], [10.164, 10.065, 10.573], [7.696, 4.578, 1.178], [9.149, 2.188, 4.113], [7.318, 8.43, 5.954], [6.384, 2.434, 7.06], [9.882, 1.54, 1.716], [1.972, 2.589, 4.296], [5.735, 8.526, 9.129], [7.479, 0.013, 10.516], [2.361, 9.153, 3.895], [10.289, 6.259, 8.132], [2.628, 0.502, 0.632], [7.697, 10.057, 7.842], [5.165, 6.812, 4.316], [9.108, 6.682, 1.257], [2.866, 2.447, 9.153], [10.663, 2.028, 9.954], [4.56, 10.673, 7.989], [7.301, 0.116, 5.408], [5.126, 9.461, 4.629], [4.838, 10.142, 0.591], [4.61, 7.782, 6.704], [0.099, 4.036, 4.885], [6.545, 2.84, 4.439], [3.553, 4.064, 1.071], [10.085, 9.503, 7.966], [1.86, 8.065, 8.327], [6.558, 7.715, 0.904], [5.199, 1.744, 10.276], [9.104, 9.593, 4.194], [3.001, 8.767, 10.624], [5.567, 5.504, 1.884], [8.931, 6.219, 5.763], [7.467, 2.224, 1.511], [1.376, 2.295, 1.816], [2.145, 6.475, 1.191], [10.147, 4.058, 2.283], [3.231, 4.185, 6.222], [2.767, 9.53, 6.222], [7.409, 7.773, 3.419], [8.431, 7.969, 9.787], [4.159, 6.491, 10.355], [8.639, 3.717, 6.807], [5.412, 4.245, 8.958]], "Ta": [[2.983, 9.727, 1.904], [0.057, 2.544, 3.364], [1.993, 4.734, 4.94], [7.406, 6.371, 1.996], [6.229, 0.922, 0.908], [9.007, 9.852, 6.264], [8.712, 9.731, 9.53], [10.199, 5.086, 6.554], [2.111, 7.072, 9.981], [7.11, 3.873, 8.246], [0.271, 9.24, 3.731], [9.403, 6.271, 9.739], [4.989, 8.148, 0.023], [6.96, 9.54, 4.0], [3.873, 8.003, 5.013], [1.322, 9.634, 7.467]]}}, "structure_relaxed_by_dft": {"cubic_cell_side_angstrom": 10.745, "positions_angstrom": {"Hf": [[0.603, 0.724, 0.605], [6.935, 6.416, 5.294], [7.983, 2.1, 5.688], [2.542, 0.545, 4.988], [0.249, 5.881, 1.754], [1.057, 2.106, 8.291], [6.363, 3.648, 2.597], [9.138, 3.099, 0.576], [3.194, 2.64, 2.525], [3.692, 4.272, 9.863], [5.822, 9.339, 7.345], [3.725, 0.602, 9.633], [3.685, 5.888, 2.492], [4.99, 3.316, 5.717]], "O": [[0.611, 0.497, 3.924], [2.76, 6.515, 4.335], [6.734, 10.478, 2.45], [0.116, 7.462, 3.116], [0.396, 3.705, 7.549], [3.332, 0.523, 3.023], [0.207, 9.159, 5.743], [4.111, 1.551, 5.52], [7.347, 5.242, 3.657], [7.99, 2.891, 9.579], [4.019, 8.052, 2.104], [7.821, 5.51, 8.953], [1.84, 4.764, 2.944], [6.2, 4.966, 6.415], [1.692, 0.045, 9.007], [9.463, 0.861, 6.482], [0.289, 7.18, 10.561], [4.302, 4.061, 3.691], [1.388, 0.85, 6.693], [2.159, 5.347, 9.232], [5.099, 2.074, 2.071], [1.053, 9.704, 1.869], [10.19, 4.764, 10.648], [1.031, 5.973, 6.039], [10.189, 10.034, 10.571], [7.703, 4.566, 1.194], [9.121, 2.166, 4.098], [7.337, 8.45, 5.96], [6.374, 2.422, 7.052], [9.881, 1.514, 1.718], [1.98, 2.591, 4.305], [5.762, 8.51, 9.131], [7.498, 0.012, 10.51], [2.373, 9.144, 3.873], [10.216, 6.255, 8.14], [2.655, 0.54, 0.636], [7.715, 10.071, 7.842], [5.132, 6.77, 4.214], [9.082, 6.668, 1.256], [2.864, 2.486, 9.137], [10.656, 2.034, 9.954], [4.532, 10.631, 8.0], [7.29, 0.12, 5.42], [5.131, 9.427, 4.522], [4.839, 10.134, 0.617], [4.732, 7.758, 6.627], [0.078, 4.017, 4.884], [6.534, 2.82, 4.433], [3.528, 4.056, 1.063], [10.103, 9.493, 7.959], [1.878, 8.079, 8.337], [6.524, 7.715, 0.938], [5.247, 1.729, 10.227], [9.116, 9.619, 4.185], [2.988, 8.773, 10.641], [5.558, 5.47, 1.829], [8.871, 6.185, 5.727], [7.477, 2.219, 1.533], [1.365, 2.292, 1.827], [2.135, 6.449, 1.193], [10.142, 4.044, 2.296], [3.228, 4.204, 6.208], [2.798, 9.492, 6.203], [7.415, 7.761, 3.448], [8.409, 7.965, 9.8], [4.138, 6.486, 10.324], [8.619, 3.711, 6.826], [5.384, 4.219, 8.929]], "Ta": [[3.002, 9.73, 1.904], [0.059, 2.521, 3.39], [1.965, 4.742, 4.941], [7.377, 6.357, 2.011], [6.242, 0.922, 0.899], [9.018, 9.847, 6.265], [8.733, 9.721, 9.527], [10.153, 5.1, 6.564], [2.079, 7.07, 9.988], [7.1, 3.839, 8.254], [0.278, 9.235, 3.721], [9.344, 6.255, 9.775], [4.973, 8.151, 0.028], [6.99, 9.55, 3.987], [3.881, 8.004, 4.977], [1.341, 9.643, 7.458]]}}, "run_times": ["melt and quench on the learned potential PET-MAD-S 1.6, 5 runs (98 to 102 atoms): 3,656 to 4,637 s each on 4 vCPUs (Intel Xeon).", "r²SCAN+rVV10 relaxation in VASP, 6 runs (98 to 102 atoms): 381 to 978 s each on 16 vCPUs (AMD EPYC, Intel Xeon).", "r²SCAN response to a field in VASP, 4 runs (98 atoms): 1,253 to 2,201 s each on 16 vCPUs (AMD EPYC, Intel Xeon).", "r²SCAN+rVV10 force constants in VASP, 4 runs (98 atoms): 542 to 942 s each on 16 vCPUs (AMD EPYC, Intel Xeon).", "r²SCAN+rVV10 elastic constants in VASP, 6 runs (98 to 102 atoms): 823 to 1,348 s each on 16 vCPUs (AMD EPYC, Intel Xeon).", "HSE06 levels in VASP, 4 runs (98 atoms): 168 to 307 s each on 16 vCPUs (AMD EPYC, Intel Xeon).", "r²SCAN optical spectrum in VASP, 4 runs (98 atoms): 431 to 757 s each on 16 vCPUs (AMD EPYC, Intel Xeon).", "melt and quench on the learned potential PET-MAD-S 1.6 (with VASP's single points, to correct its pressure) (98 atoms): 11,894 s on 4 vCPUs (AMD EPYC)."]}